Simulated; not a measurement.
{"formula": "La6Os2PtBr3", "space_group": "C2/m", "property": "Bader charges", "method": {"name": "r²SCAN+rVV10, with Bader's analysis of the density", "program": "our DFT code", "known_error": "In our tests on over 100 crystals, our DFT code's and VASP's mean charges of an element differed by 0.01 e in the median, and by about 0.3 e at most, in perchlorates, where our DFT code's match a calculation with all the electrons."}, "notes": ["A Bader charge is not an oxidation state: in a salt it's usually smaller, and in an alloy it also counts how the atoms share the space.", "Our own script averages the atoms' charges, and gives any maximum of the density on a bond between two like atoms of a non-metal or metalloid to those atoms.", "Electrons between the atoms, as in an electride, count as an atom's unless the density has a maximum there.", "The values leave out spin–orbit coupling."], "values": {"mean_charges_e": {"La": 1.39, "Os": -2.0, "Pt": -1.79, "Br": -0.85}, "mean_basin_volumes_Å3": {"La": 24.3, "Os": 32.6, "Pt": 33.9, "Br": 36.2}}, "structure": {"cell": {"a": 7.234, "b": 12.536, "c": 8.165, "beta": 107.23}, "sites": [["La", "4i", 0.2795, 0, 0.8014], ["La", "8j", 0.239, 0.1728, 0.1985], ["Os", "4g", 0, 0.3334, 0], ["Pt", "2a", 0, 0, 0], ["Br", "2d", 0, 0.5, 0.5], ["Br", "4h", 0, 0.1672, 0.5]], "relaxed_in": "r²SCAN+rVV10", "starting_structure": "a calculated one from the Alexandria database"}, "ground_state": {"method": "r²SCAN+rVV10", "program": "our DFT code", "energy_above_hull_meV_per_atom": 0, "magnetic_order": "none"}, "run_times": {"this_property": ["Our DFT code, r²SCAN+rVV10 single point with Bader charges (12 atoms, 294 k-points): 41 s on 16 vCPUs (Intel Xeon)."]}}